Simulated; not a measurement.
{"material": "amorphous Ge₃₇Sb₂₉Se₂₆S₈", "family": "selector and phase-change alloys", "design": {"base": "Ge", "second": "S", "second_percent": 8, "third": "Sb", "third_percent": 29, "fourth": "Se", "fourth_percent": 26}, "nominal_atomic_percent": {"Ge": 37.0, "S": 8.0, "Sb": 29.0, "Se": 26.0}, "method": "One cell of this glass, which learned potentials quenched from the melt and DFT then relaxed. One cell's values scatter about the glass's. The melts were cooled under a load, which was chosen to bring six trial glasses near their measured densities. So fast a quench leaves more disorder than a real glass has, and the composition may really crystallise or unmix. VASP then calculated the cells in r²SCAN+rVV10 at one k-point, without spin. A cell counts as relaxed if no force is over 0.15 eV/Å. A learned potential proposes how the ions follow a strain or a field, and directions in which it slides are pinned. That can leave one cell's modulus a fifth too high. The moduli are Voigt's averages, an upper bound. Neighbours are counted within 0.4 Å of the sum of their covalent radii but not across four-membered rings, and their means are over the atoms. The mean bond length averages each kind of bond's median. The formation energy is from the elements' crystals and molecules, whose runs had their own cutoff and k-meshes, with no correction. The electrons' responses are plain r²SCAN's. The spectrum is of independent electrons on a finer mesh, with the empty bands raised by HSE06's shift. Tauc's line is fitted where α is 100,000 to 400,000 per cm. The index is at 1550 nm, from that spectrum alone. The index leaves out the defects' absorption, below the Tauc gap or under 0.25 eV in r²SCAN. A nearly gapless cell's index can be a fifth from the others'.", "check_against_measurements": {"summary": "Against measurements on chalcogenide films and glasses, this method's mean error, and its root-mean-square error in a change, were: density 3% low and 4% (32 cases, and 1 with no value); Young's modulus 14% low and 20% (32 cases); index 7% high and 11% (18 cases); dielectric constant κ 4% high and 24% (8 cases, and 2 with no value); Tauc gap 22% low and 29% (27 cases). Over amorphous materials of all sorts, they were 1% high and 2% for 50 bond lengths, and 1% high and 13% for 53 coordination numbers. Between like materials the Tauc gap did no better than predicting no change. There were too few cases to judge dielectric constant κ. No formation energy or thermal conductivity was compared.", "properties": {"density": {"bar": "met", "least_change_taken_as_resolved": "10%"}, "Young's modulus": {"bar": "missed, with an error in a change of 20%, against a bar of 13% and 44% for predicting no change", "least_change_taken_as_resolved": "22%"}, "refractive index": {"bar": "missed, with an error in a change of 11%, against a bar of 3.5% and 22% for predicting no change", "least_change_taken_as_resolved": "13%"}, "mean bond length": {"bar": "missed, with an error in a change of 2.7% among films, against a bar of 2% and 22% for predicting no change", "least_change_taken_as_resolved": "4%"}, "mean coordination number": {"bar": "missed, with an error in a change of 13% (15% among films), against a bar of 10% and 69% for predicting no change", "least_change_taken_as_resolved": "17%"}}, "failed": {"Tauc gap, between like materials": "an error in a change of 29%, against a bar of 9% and 24% for predicting no change"}}, "atoms_in_the_cell": {"Ge": 38, "S": 8, "Sb": 30, "Se": 27}, "density_g_per_cm3": 5.127, "youngs_modulus_gpa": 32.424, "mean_coordination": 3.029, "mean_bond_length_angstrom": 2.575, "formation_energy_ev_per_atom": -0.02, "refractive_index": 4.486, "tauc_gap_ev": 0.559, "bulk_modulus_gpa": 23.959, "shear_modulus_gpa": 12.721, "hse06_gap_between_levels_at_gamma_ev": 0.734, "failures": ["It gave no response to a field. Its Born charges missed their sum rule by over 0.1 e an atom, as a stalled run's can, and it is left out."], "structure_from_the_learned_potential": {"cubic_cell_side_angstrom": 14.072, "positions_angstrom": {"Ge": [[6.526, 14.015, 11.536], [8.093, 5.873, 2.086], [7.353, 9.09, 0.464], [9.063, 1.962, 5.378], [11.145, 2.976, 12.34], [0.055, 11.59, 0.679], [5.013, 13.904, 5.651], [3.019, 12.662, 6.235], [0.488, 6.413, 14.006], [10.489, 5.765, 7.382], [4.305, 6.698, 5.818], [1.996, 12.251, 13.306], [13.329, 13.443, 2.228], [0.032, 7.245, 6.996], [1.842, 4.167, 7.007], [12.722, 9.27, 12.229], [6.757, 5.956, 5.539], [5.256, 6.436, 9.679], [10.644, 14.054, 10.118], [11.041, 9.391, 6.322], [13.993, 0.491, 11.314], [5.615, 11.493, 8.918], [11.225, 7.166, 9.368], [5.091, 4.109, 13.363], [12.58, 13.969, 8.133], [9.351, 3.698, 1.652], [6.336, 4.09, 9.846], [0.74, 8.744, 10.931], [3.787, 7.457, 8.081], [7.506, 11.753, 11.749], [6.423, 12.649, 3.923], [10.125, 12.64, 5.933], [1.333, 2.63, 0.015], [8.76, 2.842, 12.085], [7.924, 11.376, 8.089], [4.989, 13.207, 1.604], [11.976, 3.712, 10.17], [12.448, 5.922, 5.656]], "S": [[0.463, 9.662, 1.782], [12.785, 5.799, 10.284], [13.937, 12.548, 10.211], [12.303, 11.145, 13.473], [8.246, 13.278, 6.949], [3.206, 4.803, 5.282], [11.375, 11.486, 7.352], [5.831, 5.597, 2.051]], "Sb": [[0.831, 6.276, 2.633], [0.985, 3.495, 3.478], [4.567, 7.594, 1.259], [5.449, 1.402, 7.782], [3.498, 5.765, 11.688], [13.776, 12.491, 4.639], [12.804, 9.771, 3.627], [12.156, 6.828, 3.145], [8.214, 9.064, 6.904], [10.59, 10.769, 2.043], [10.23, 8.832, 11.313], [3.741, 1.719, 4.253], [1.636, 6.132, 8.84], [2.657, 1.972, 8.303], [13.277, 2.168, 1.647], [3.525, 10.335, 7.747], [8.236, 1.339, 9.992], [13.523, 3.476, 5.897], [9.625, 11.519, 10.174], [3.29, 8.576, 4.227], [6.178, 2.624, 2.96], [11.661, 4.391, 0.458], [7.507, 7.903, 9.501], [11.654, 0.388, 12.611], [1.925, 11.229, 10.799], [4.489, 13.654, 9.879], [8.497, 1.481, 0.275], [2.335, 0.737, 12.457], [5.682, 1.125, 13.838], [2.334, 11.827, 3.813]], "Se": [[9.269, 10.985, 4.401], [3.199, 3.684, 1.043], [12.729, 8.768, 8.306], [0.598, 4.396, 12.587], [6.623, 3.551, 5.388], [10.953, 13.311, 2.02], [1.145, 9.013, 5.713], [9.141, 7.548, 0.698], [2.004, 8.022, 12.986], [10.371, 3.311, 3.772], [2.81, 0.08, 2.384], [7.718, 4.941, 11.772], [13.726, 2.122, 9.456], [5.835, 7.961, 13.115], [8.517, 6.869, 4.224], [6.092, 9.344, 2.462], [7.989, 5.681, 7.674], [4.04, 11.451, 0.175], [8.03, 11.319, 14.032], [5.039, 9.974, 5.64], [7.871, 0.609, 3.455], [1.347, 0.301, 6.708], [10.527, 3.528, 8.295], [4.288, 3.186, 11.077], [5.975, 10.084, 10.832], [12.373, 7.361, 13.694], [11.359, 0.519, 5.611]]}}, "structure_relaxed_by_dft": {"cubic_cell_side_angstrom": 14.179, "positions_angstrom": {"Ge": [[6.591, 14.101, 11.639], [7.988, 5.804, 2.088], [7.407, 9.031, 0.405], [9.253, 1.967, 5.436], [11.184, 3.152, 12.387], [0.229, 11.783, 0.696], [5.094, 0.01, 5.783], [3.113, 12.867, 6.255], [0.476, 6.678, 0.071], [10.598, 6.304, 7.202], [4.233, 6.602, 5.998], [2.02, 12.395, 13.274], [13.622, 13.621, 2.316], [0.38, 7.427, 7.134], [1.773, 4.165, 7.075], [12.944, 9.438, 12.281], [6.608, 5.894, 5.498], [5.638, 6.196, 9.418], [10.629, 0.056, 10.23], [10.887, 9.37, 6.295], [13.964, 0.616, 11.457], [5.533, 11.64, 8.971], [11.638, 7.532, 9.199], [4.889, 4.084, 13.714], [12.6, 0.027, 8.397], [9.31, 3.633, 1.654], [6.256, 3.916, 10.414], [0.826, 8.851, 10.902], [3.911, 7.522, 8.274], [7.454, 11.767, 11.762], [6.858, 12.769, 4.653], [10.317, 12.54, 5.924], [1.187, 2.717, 0.043], [8.802, 2.819, 12.267], [7.834, 11.307, 8.132], [5.219, 12.969, 1.518], [11.909, 4.007, 10.201], [12.79, 6.163, 5.954]], "S": [[0.744, 9.763, 1.631], [12.684, 6.061, 10.612], [13.741, 12.746, 10.395], [12.519, 11.333, 13.619], [8.259, 13.118, 6.77], [3.133, 4.743, 5.344], [11.486, 11.398, 7.407], [5.728, 5.624, 2.045]], "Sb": [[0.946, 6.199, 2.73], [0.719, 3.409, 3.496], [4.503, 7.705, 1.193], [5.353, 1.602, 7.902], [3.296, 5.794, 12.057], [13.963, 12.371, 4.65], [13.172, 9.86, 3.332], [12.458, 6.942, 3.418], [8.19, 8.964, 6.985], [10.978, 10.803, 1.68], [10.475, 9.037, 11.182], [3.817, 1.68, 4.13], [1.757, 6.057, 8.951], [2.52, 1.938, 8.355], [13.04, 2.423, 1.543], [3.406, 10.561, 7.719], [8.227, 1.426, 10.096], [13.525, 3.614, 5.993], [9.616, 11.672, 10.163], [3.486, 8.503, 4.297], [6.314, 2.526, 2.961], [11.48, 4.661, 0.381], [8.05, 7.367, 9.402], [11.62, 0.545, 12.743], [1.745, 11.472, 10.72], [4.534, 13.88, 9.958], [8.604, 1.317, 0.276], [2.231, 0.827, 12.527], [5.763, 0.969, 13.987], [2.488, 11.865, 3.865]], "Se": [[9.707, 10.775, 4.398], [3.059, 3.533, 1.242], [13.439, 9.089, 8.507], [0.84, 4.729, 12.697], [6.611, 3.478, 5.367], [11.192, 13.3, 2.037], [1.324, 9.127, 5.602], [9.146, 7.435, 0.714], [2.08, 8.141, 13.236], [10.46, 3.394, 3.743], [2.999, 14.054, 2.347], [7.616, 4.867, 12.274], [13.66, 2.217, 9.563], [5.851, 7.952, 13.147], [8.415, 6.83, 4.239], [6.092, 9.44, 2.338], [7.398, 5.336, 7.771], [4.063, 11.482, 14.07], [8.246, 11.195, 13.962], [5.048, 10.071, 5.731], [8.066, 0.573, 3.589], [1.403, 0.395, 6.543], [10.521, 4.035, 8.316], [4.042, 3.245, 11.344], [5.857, 10.211, 10.87], [12.51, 7.643, 13.82], [11.374, 0.404, 5.557]]}}, "run_times": ["melt and quench on a learned NEP in LAMMPS, and an anneal on PET-MAD-S 1.6, 6 runs (97 to 103 atoms): 1,016 to 1,079 s each on 4 vCPUs (AMD EPYC).", "r²SCAN+rVV10 relaxation in VASP, 6 runs (97 to 103 atoms): 650 to 1,822 s each on 16 vCPUs (AMD EPYC, Intel Xeon).", "r²SCAN response to a field in VASP, 3 runs (97 to 103 atoms): 3,377 to 5,743 s each on 16 vCPUs (AMD EPYC).", "r²SCAN+rVV10 elastic constants in VASP, 6 runs (97 to 103 atoms): 828 to 1,555 s each on 16 vCPUs (AMD EPYC).", "HSE06 levels in VASP, 4 runs (97 to 103 atoms): 156 to 275 s each on 16 vCPUs (AMD EPYC).", "r²SCAN optical spectrum in VASP, 4 runs (97 to 103 atoms): 533 to 804 s each on 16 vCPUs (AMD EPYC).", "r²SCAN response to a field in VASP, with no result: 9,565 s on 16 vCPUs (AMD EPYC).", "r²SCAN+rVV10 force constants in VASP (97 atoms): 721 s on 16 vCPUs (AMD EPYC)."]}